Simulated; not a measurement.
{"formula": "LaCrAl11", "space_group": "C2/m", "property": "electric field gradients and quadrupole couplings", "method": {"name": "r²SCAN", "program": "dft", "known_error": "In our tests on 74 crystals, none a known magnet or with a U, 83 quadrupole couplings lay typically 10% from the measured ones, but small ones can be far off, and in four salts with nearly degenerate d orbitals Fe's Mössbauer splittings were mostly 1.6 to 3 times too large."}, "notes": ["The gradients are for atoms at rest. Vzz is the tensor's principal value of largest size. A coupling is the size of eQVzz/h, for the isotope's tabulated quadrupole moment Q (Stone, IAEA, INDC(NDS)-0833, 2021). A site's number counts its element's sites in the structure's order.", "The gradients are those of the magnetic state, whose order, uneven filling of the orbitals or slight distortion can give a site a gradient or an asymmetry that the structure's symmetry forbids. Where it makes a site's atoms differ, the largest is given. An NQR line leaves out the hyperfine field of that order, which would split it.", "The remaining notes are on the crystal's structure and ground state.", "r²SCAN puts the magnetic metals Cr, Fe and Co too low in energy beside many of their compounds, so one that has been made can seem unstable, most of all where that element is among its competing phases.", "r²SCAN can give a metal moments that are too large, or that the real one lacks, and can choose the wrong order."], "caution": "Some of these results are doubtful; see the notes after them.", "structure": {"cell": {"a": 5.255, "b": 12.853, "c": 7.147, "beta": 111.15}, "sites": [["La", "2a", 0, 0, 0], ["Cr", "2d", 0, 0.5, 0.5], ["Al", "2c", 0, 0, 0.5], ["Al", "4e", 0.25, 0.25, 0], ["Al", "8j", 0.1111, 0.3889, 0.2307], ["Al", "8j", 0.1926, 0.1743, 0.3609]], "relaxed_in": "r²SCAN", "starting_structure": "a calculated one from the Alexandria database"}, "values": {"sites": {"La": {"Vzz_1e21_V_per_m2": -6.12, "asymmetry": 0.03, "isotope": "139La", "quadrupole_coupling_size_MHz": 30.5, "highest_NQR_line_MHz": 6.53}, "Cr": {"Vzz_1e21_V_per_m2": 1.1, "asymmetry": 0.12, "isotope": "53Cr", "quadrupole_coupling_size_MHz": 4.0, "highest_NQR_line_MHz": 2.01}, "Al1": {"Vzz_1e21_V_per_m2": -2.74, "asymmetry": 0.01, "Vzz_axis": "towards a neighbouring Cr", "isotope": "27Al", "quadrupole_coupling_size_MHz": 9.71, "highest_NQR_line_MHz": 2.91}, "Al2": {"Vzz_1e21_V_per_m2": 1.09, "asymmetry": 0.27, "Vzz_axis": "at 84° to its shortest bond (to Al)", "isotope": "27Al", "quadrupole_coupling_size_MHz": 3.86, "highest_NQR_line_MHz": 1.14}, "Al3": {"Vzz_1e21_V_per_m2": 1.84, "asymmetry": 0.89, "Vzz_axis": "at 86° to its shortest bond (to Cr)", "isotope": "27Al", "quadrupole_coupling_size_MHz": 6.51, "highest_NQR_line_MHz": 1.75}, "Al4": {"Vzz_1e21_V_per_m2": -1.73, "asymmetry": 0.88, "Vzz_axis": "at 42° to its shortest bond (to Al)", "isotope": "27Al", "quadrupole_coupling_size_MHz": 6.13, "highest_NQR_line_MHz": 1.65}}}, "ground_state": {"method": "r²SCAN", "program": "dft", "energy_above_hull_meV_per_atom": 26, "magnetic_order": "antiferromagnetic"}, "notes_on_the_results": {"notes": ["By Löwdin's projections, Al1's p orbital along the axis of Vzz holds 0.83 electrons, and the two across it 0.70 each on average; Al3's p orbital along the axis of Vzz holds 0.67 electrons, and the two across it 0.74 each on average; Al4's p orbital along the axis of Vzz holds 0.75 electrons, and the two across it 0.65 each on average. These counts move charge from anions to cations, so they compare only between sites with like neighbours, and to about 0.03 electron. In our tests an imbalance of under 0.2 electron followed the gradient poorly.", "At La and Cr, a coarser mesh of k-points may change the gradient by up to a quarter, or by 0.04 × 10²¹ V/m² where it is small.", "Where the asymmetry is near 1, Vzz's sign and axis say little."]}, "run_times": {"this_property": ["r²SCAN single point with electric field gradients, 2 runs (26 atoms, spin-polarised): 25 s (120 k-points) and 38 s (240 k-points) on 16 vCPUs (AMD EPYC).", "r²SCAN single point (26 atoms, 192 k-points, spin-polarised): 86 s on 16 vCPUs (AMD EPYC).", "Together these used 40 vCPU-minutes."]}}